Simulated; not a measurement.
{"formula": "Sr4SeS3", "space_group": "P4/mmm", "property": "spin–orbit splittings at the band edges", "method": {"name": "r²SCAN with spin–orbit coupling", "program": "dft", "known_error": "In our tests on 11 semiconductors with no atom heavier than tellurium, r²SCAN's split-off energies were typically 5% under the measured ones (in Carrier and Wei, arXiv:cond-mat/0403409), while its gaps are usually too narrow, and its spin splittings have had only one test against measurement (Sakano et al., arXiv:1205.3005)."}, "notes": ["The bands, and so the gap, were made self-consistent with spin–orbit coupling, with no atom moved.", "The crystal has an inversion, which with time reversal keeps every level twofold, so no band's spins are split.", "The remaining notes are on the crystal's structure and ground state.", "The gap in r²SCAN+rVV10 is typically 20 to 30% too narrow, by our tests."], "values": {"r²SCAN_gap_without_the_coupling_eV": 2.77, "r²SCAN_gap_with_the_coupling_eV": 2.67, "valence_top_at": "Γ", "conduction_bottom_at": "Γ", "valence_split_off_energy_eV": 0.23, "valence_spin_splitting_meV": 0, "valence_spin_splitting_coefficient_α_eV_Å": 0, "conduction_spin_splitting_meV": 0, "conduction_spin_splitting_coefficient_α_eV_Å": 0}, "structure": {"cell": {"a": 4.297, "c": 12.145}, "sites": [["Sr", "1a", 0, 0, 0], ["Sr", "1b", 0, 0, 0.5], ["Sr", "2h", 0.5, 0.5, 0.2545], ["Se", "1c", 0.5, 0.5, 0], ["S", "1d", 0.5, 0.5, 0.5], ["S", "2g", 0, 0, 0.2519]], "relaxed_in": "r²SCAN+rVV10", "starting_structure": "a calculated one from the Open Quantum Materials Database"}, "ground_state": {"method": "r²SCAN+rVV10", "program": "dft", "energy_above_hull_meV_per_atom": 9, "magnetic_order": "none"}, "notes_on_the_results": {"notes": ["Without the coupling, the valence edge at Γ has three levels within 57 meV. With it, the second pair of levels there lies 72 meV lower than the first, and the third 269 meV lower. That fits one threefold level which the crystal field has split, with a split-off energy of 228 meV, though the levels' orbitals weren't examined.", "Without the coupling, the conduction edge isn't a threefold level that lies clear of the other bands, so it gets no split-off energy."]}, "run_times": {"this_property": ["r²SCAN single point, 2 runs (8 atoms): 6 s (50 k-points) and 8 s (243 k-points) on 4 vCPUs (AMD EPYC).", "r²SCAN single point with band energies, 2 runs (8 atoms, 50 k-points): 7 s (bands at 8 k-points) and 9 s (bands at 40 k-points) on 4 vCPUs (AMD EPYC).", "r²SCAN+SOC single point with band energies (8 atoms, 50 k-points, with a search for the band edges over many further k-points): 9 s on 16 vCPUs (AMD EPYC).", "Together these used 4.4 vCPU-minutes."]}}